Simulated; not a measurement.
{"layers_of": "N(CH3)2", "formula": "C2H6N", "series": "Only the coverage changes.", "face": "RuAl(110)", "about": "Part of a network of reactions for the thermal atomic layer deposition of RuAl on itself. The slab was cut from the crystal at rev-vdW-DF2's lattice (a = 2.993 Å), and is 6.3 Å thick, with its lowest 50% of atoms held and Al and Ru outermost. In rev-vdW-DF2 its surface energy is 42% above that of the lowest face that was tried, (100), at chemical potentials midway between those of the film's equilibria with its two neighbouring solids. In rev-vdW-DF2's tests of this slab with Cl, CO and an adatom, a finer k-mesh than the energies' moved an energy of adsorption by up to 0.007 eV (0.4%), a wider cell (where the site was the same) by 0.01 eV (0.6%), and more held layers by 0.05 eV (2.7%), where the percentages are of those energies' mean size. The clean slab has no moment in rev-vdW-DF2, but r²SCAN+rVV10 has a magnetic state that is 1 meV an atom lower, which isn't used.", "method": "Plane-wave PAW DFT in our DFT code. rev-vdW-DF2 made the structures and vibrations, from starts that learned potentials proposed, and r²SCAN+rVV10, optB88-vdW and RPBE are single points on those structures. optB88-vdW is close kin to rev-vdW-DF2, so their agreement shows little. RPBE has no dispersion, so it binds large fragments too weakly, to the slab and to each other. A star marks what is adsorbed. Energies are electronic, with no zero-point energy unless they say so. PET-MAD ran with D3 dispersion. The slab is Al32Ru32, with its lowest 32 atoms held, in a cell of 1.01 nm² by 25 Å, with a dipole correction. Its k-mesh is 2×2 shifted for structures and 3×3 for energies, which are extrapolated from a Gaussian smearing of 0.2 eV. Each energy had a search for lower electronic states. rev-vdW-DF2's also tested for a magnet, and the other methods have spin only where it found one. Each layer is the lowest that was found with every copy whole and touching the slab, and with no atom of the slab over about 1.8 Å from its site. It has to repeat with the cell, so an order that doesn't fit is missed. Copies may not come within bonding distance, of about 1.25 single bonds, except by metal, Si or B atoms, or as bare P. Nothing here tests a layer against breaking up, or against a compound of the film.", "known_errors": ["Against 9 binding energies of H, O and small molecules on Ru, Rh and Ir, derived from measurements, the mean absolute error was 0.33 eV (29% of the mean size) in rev-vdW-DF2, 0.49 (43%) in r²SCAN+rVV10, 0.33 (29%) in optB88-vdW and 0.29 (25%) in RPBE. In rev-vdW-DF2, all of them were too strong. RPBE's error is mostly that of NH₃ and two alkanes, which it binds too weakly or not at all. In rev-vdW-DF2, 7 differences between them of over 0.2 eV (0.61 on average) were 25% off, and 100% had the right sign. So rev-vdW-DF2 missed our pass mark (0.2 eV and 25%, with differences under 50% off and 85% right in sign). Trends between faces are barely tested. No measured case had a halogen, a precursor or a large ligand, or was on Mo or a compound.", "Against the 7 densest layers seen in vacuum on Ru and Rh, the mean absolute error was 0.10 of a layer (17% of the mean size) in rev-vdW-DF2, 0.14 (23%) in r²SCAN+rVV10, 0.10 (17%) in optB88-vdW and 0.08 (14%) in RPBE. Ours end where one more molecule binds by under 30 kT, partly at assumed temperatures, and Cl's and Br's were 56% and 31% too dense in rev-vdW-DF2, though slow sticking may limit the measured ones. Against 2 measured falls of binding with coverage on Ru, the mean absolute error was 0.18 eV (41% of the mean size) in rev-vdW-DF2, 0.15 (34%) in r²SCAN+rVV10, 0.18 (40%) in optB88-vdW and 0.07 (16%) in RPBE. So rev-vdW-DF2 met our pass mark (20% in the layers, and 0.2 eV and 50% in the falls). No measured case was of a large ligand, or on Mo or a compound.", "For 42 random fragments and faces, a search twice as long from another seed differed by 0.010 eV a copy on average over 216 counts (4% of their mean change with coverage), and 0.24 at worst, where no atom of the slab had moved by over 0.8 Å. Where one had, it was 0.037 eV a copy on average over 69 counts (11% of their mean change with coverage), and 0.23 at worst.", "In 54 random cases with no spin in the narrower cells, VASP's r²SCAN+rVV10 gave the changes in a copy's mean energy with coverage within 0.011 eV of this program's on average (2.4% of their mean size), and 0.05 eV at worst."], "search": "At each count the learned potential PET-MAD began 48 to 96 relaxations, of ordered and random arrangements and of changes to the lowest. Another learned potential also ranked the lowest, with short anneals. DFT relaxed up to 4 of each count, and a lower one may exist.", "reaction": "2 CH4(g) + NH3(g) → N(CH3)2* + 2.5 H2(g)", "how_to_read": "A further copy's energy is the mean for those added since the row before. Structures have z from the clean slab's highest atom, and leave out H. Distances between copies leave out H.", "clean_face_in_rev-vdW-DF2": {"sides_Å": [[10.37, 0.0], [-3.46, 9.77]], "repeats_of_its_smallest_cell": 8, "work_function_eV": 4.91, "highest_atoms_Å": "Al 6.91 6.11 -2.12; Al 1.73 6.11 -2.12; Al 5.18 3.67 -2.12; Al 8.64 1.22 -2.12; Al 0.00 3.67 -2.12; Al 3.46 1.22 -2.12; Al 3.46 8.55 -2.12; Al -1.73 8.55 -2.12; Ru 4.32 6.11 -2.13; Ru -0.86 6.11 -2.13; Ru 2.59 3.67 -2.13; Ru 6.05 1.22 -2.13; Ru 7.78 3.67 -2.13; Ru 0.86 1.22 -2.13; Ru 0.86 8.55 -2.13; Ru 6.05 8.55 -2.13; Al 5.18 7.33 0.00; Al 0.00 7.33 0.00; Al 3.46 4.89 0.00; Al 6.91 2.44 0.00; Al -1.72 4.88 0.00; Al 1.73 2.44 0.00; Al 5.18 0.00 0.00; Al 0.00 0.00 0.00; Ru 6.05 4.89 -0.03; Ru 0.87 4.89 -0.03; Ru 4.32 2.44 -0.03; Ru 7.78 0.00 -0.03; Ru -0.86 2.44 -0.03; Ru 2.59 0.00 -0.03; Ru 2.59 7.33 -0.03; Ru -2.59 7.33 -0.03"}, "layers": [{"copies": 1, "per_nm²": 1.0, "each_further_copy_eV": {"rev-vdW-DF2": 1.25, "r²SCAN+rVV10": 1.42, "optB88-vdW": 1.21, "RPBE": 2.53, "range": "1.32 eV, 82% of their mean size (0.21 eV without RPBE)", "signs": "agree"}, "in_rev-vdW-DF2": {"copies_by_their_bonds": {"H to 1 Ru; N to 1 Al and 1 Ru": 1}, "bonds_to_the_slab_Å": {"H–Ru": "1.95", "N–Al": "1.97", "N–Ru": "2.22"}, "mean_bader_charge_e": -0.63, "work_function_eV": 4.33, "largest_move_of_a_slab_atom_Å": 0.18, "structure_Å": "C 2.29 3.90 2.74; N 1.31 3.44 1.74; C 0.13 2.98 2.47"}}, {"copies": 2, "per_nm²": 2.0, "each_further_copy_eV": {"rev-vdW-DF2": 1.29, "r²SCAN+rVV10": 1.48, "optB88-vdW": 1.22, "RPBE": 2.59, "range": "1.37 eV, 83% of their mean size (0.26 eV without RPBE)", "signs": "agree"}, "mean_of_all_copies_eV": {"rev-vdW-DF2": 1.27, "r²SCAN+rVV10": 1.45, "optB88-vdW": 1.21, "RPBE": 2.56}, "in_rev-vdW-DF2": {"copies_by_their_bonds": {"H to 1 Ru; N to 1 Al and 1 Ru": 2}, "bonds_to_the_slab_Å": {"H–Ru": "1.98", "N–Al": "1.97 to 1.98", "N–Ru": "2.22"}, "to_the_nearest_other_copy_Å": "4.55", "mean_bader_charge_e": -0.65, "work_function_eV": 3.95, "largest_move_of_a_slab_atom_Å": 0.2, "structure_Å": "C 2.93 3.43 2.76; N 2.80 2.36 1.77; C 2.76 1.09 2.50; C 9.17 6.34 2.76; N 8.20 5.87 1.77; C 7.02 5.41 2.50"}}, {"copies": 3, "per_nm²": 3.0, "each_further_copy_eV": {"rev-vdW-DF2": 1.34, "r²SCAN+rVV10": 1.45, "optB88-vdW": 1.27, "RPBE": 2.76, "range": "1.49 eV, 87% of their mean size (0.18 eV without RPBE)", "signs": "agree"}, "mean_of_all_copies_eV": {"rev-vdW-DF2": 1.29, "r²SCAN+rVV10": 1.45, "optB88-vdW": 1.23, "RPBE": 2.62}, "in_rev-vdW-DF2": {"copies_by_their_bonds": {"H to 1 Ru; N to 1 Al and 1 Ru": 3}, "bonds_to_the_slab_Å": {"H–Ru": "1.92 to 1.98", "N–Al": "1.97 to 1.99", "N–Ru": "2.22 to 2.24"}, "to_the_nearest_other_copy_Å": "3.80 to 3.81", "mean_bader_charge_e": -0.67, "work_function_eV": 3.61, "largest_move_of_a_slab_atom_Å": 0.19, "structure_Å": "C 2.21 3.90 2.75; N 2.38 4.94 1.73; C 2.45 6.22 2.43; C 6.36 8.31 2.76; N 6.24 7.24 1.75; C 6.24 5.96 2.46; C 5.79 1.39 2.75; N 4.80 0.93 1.76; C 3.66 0.38 2.51"}}, {"copies": 4, "per_nm²": 3.9, "each_further_copy_eV": {"rev-vdW-DF2": 1.3, "r²SCAN+rVV10": 1.43, "optB88-vdW": 1.22, "RPBE": 2.87, "range": "1.65 eV, 97% of their mean size (0.21 eV without RPBE)", "signs": "agree"}, "mean_of_all_copies_eV": {"rev-vdW-DF2": 1.3, "r²SCAN+rVV10": 1.44, "optB88-vdW": 1.23, "RPBE": 2.69}, "in_rev-vdW-DF2": {"copies_by_their_bonds": {"H to 1 Ru; N to 1 Al and 1 Ru": 4}, "bonds_to_the_slab_Å": {"H–Ru": "1.94 to 1.95", "N–Al": "2.00", "N–Ru": "2.20"}, "to_the_nearest_other_copy_Å": "3.82", "mean_bader_charge_e": -0.67, "work_function_eV": 3.35, "largest_move_of_a_slab_atom_Å": 0.22, "structure_Å": "C 7.15 5.25 2.47; N 8.26 5.86 1.74; C 9.18 6.40 2.75; C 5.73 1.51 2.75; N 4.80 0.98 1.74; C 3.69 0.36 2.47; C 2.21 3.87 2.75; N 2.41 4.92 1.74; C 2.62 6.18 2.47; C 9.13 -1.01 2.75; N 9.32 0.03 1.74; C 9.53 1.29 2.47"}}, {"copies": 5, "per_nm²": 4.9, "each_further_copy_eV": {"rev-vdW-DF2": 1.93, "r²SCAN+rVV10": 2.14, "optB88-vdW": 1.83, "RPBE": 3.37, "range": "1.54 eV, 66% of their mean size (0.31 eV without RPBE)", "signs": "agree"}, "mean_of_all_copies_eV": {"rev-vdW-DF2": 1.42, "r²SCAN+rVV10": 1.58, "optB88-vdW": 1.35, "RPBE": 2.82}, "in_rev-vdW-DF2": {"copies_by_their_bonds": {"N to 2 Ru": 3, "N to 1 Ru": 2}, "bonds_to_the_slab_Å": {"N–Ru": "2.00 to 2.24"}, "to_the_nearest_other_copy_Å": "3.16 to 3.19", "mean_bader_charge_e": -0.37, "work_function_eV": 3.26, "largest_move_of_a_slab_atom_Å": 0.49, "structure_Å": "C 7.68 1.88 2.90; N 8.64 1.22 2.01; C 9.59 0.53 2.90; C -1.64 8.16 2.72; N -1.07 9.36 2.17; C -0.61 10.20 3.26; C 6.34 5.27 3.26; N 5.72 4.55 2.16; C 4.78 3.60 2.70; C -0.73 4.65 2.76; N 0.09 3.81 1.87; C 1.15 3.32 2.76; C 4.13 7.52 2.74; N 3.34 8.39 1.87; C 2.24 8.86 2.73"}}, {"copies": 6, "per_nm²": 5.9, "each_further_copy_eV": {"rev-vdW-DF2": 3.52, "r²SCAN+rVV10": 3.39, "optB88-vdW": 3.44, "RPBE": 5.89, "range": "2.50 eV, 62% of their mean size (0.13 eV without RPBE)", "signs": "agree"}, "mean_of_all_copies_eV": {"rev-vdW-DF2": 1.77, "r²SCAN+rVV10": 1.89, "optB88-vdW": 1.7, "RPBE": 3.33}, "in_rev-vdW-DF2": {"copies_by_their_bonds": {"H to 1 Ru; N to 1 Al and 1 Ru": 4, "N to 1 Ru": 2}, "bonds_to_the_slab_Å": {"H–Ru": "1.87 to 1.90", "N–Al": "1.96 to 1.99", "N–Ru": "2.00 to 2.23"}, "to_the_nearest_other_copy_Å": "3.04 to 3.07", "mean_bader_charge_e": -0.55, "work_function_eV": 3.17, "largest_move_of_a_slab_atom_Å": 0.32, "structure_Å": "C 3.68 7.44 2.37; N 4.72 8.26 1.77; C 5.56 8.82 2.83; C 1.13 1.22 2.81; N 2.05 1.53 1.73; C 3.24 2.09 2.33; C 6.50 0.96 2.81; N 7.35 1.51 1.77; C 8.39 2.33 2.38; C -1.54 7.69 2.31; N -0.34 8.25 1.73; C 0.57 8.55 2.83; C 5.56 3.86 3.19; N 6.04 4.89 2.30; C 6.52 5.93 3.19; C 2.00 4.99 3.15; N 0.85 4.89 2.28; C -0.31 4.80 3.14"}}, {"copies": 7, "per_nm²": 6.9, "mean_of_all_copies_eV": {"rev-vdW-DF2": 2.47, "r²SCAN+rVV10": 2.61, "optB88-vdW": 2.42, "RPBE": 4.14}, "in_rev-vdW-DF2": {"copies_by_their_bonds": {"C to 1 Ru; H to 1 Ru; N to 1 Al and 1 Ru": 3, "N to 1 Ru": 2, "N to 1 Al and 1 Ru": 1, "N to 2 Ru": 1}, "bonds_to_the_slab_Å": {"C–Ru": "2.33 to 2.46", "H–Ru": "1.83 to 1.88", "N–Al": "2.00 to 2.05", "N–Ru": "2.02 to 2.24"}, "to_the_nearest_other_copy_Å": "2.71 to 2.97", "mean_bader_charge_e": -0.53, "work_function_eV": 3.34, "largest_move_of_a_slab_atom_Å": 0.83, "structure_Å": "C 3.62 7.44 2.16; N 4.76 8.26 1.78; C 5.44 8.75 2.97; C 1.48 0.79 2.87; N 2.20 1.34 1.73; C 3.43 1.97 2.12; C 6.11 0.46 2.64; N 7.04 1.19 1.81; C 8.05 1.76 2.71; C -1.84 7.69 2.06; N -0.52 8.21 1.75; C 0.21 8.60 2.96; C 0.25 3.23 3.15; N -0.43 3.82 2.01; C -1.41 4.70 2.62; C 5.73 3.64 3.16; N 5.93 4.74 2.24; C 6.19 5.88 3.08; C 2.85 4.86 3.27; N 1.67 5.52 2.79; C 1.07 6.01 4.02"}}, {"copies": 8, "per_nm²": 7.9, "mean_of_all_copies_eV": {"rev-vdW-DF2": 3.52, "r²SCAN+rVV10": 3.56, "optB88-vdW": 3.55, "RPBE": 5.38}, "in_rev-vdW-DF2": {"copies_by_their_bonds": {"C to 1 Ru; H to 1 Ru; N to 1 Al and 1 Ru": 8}, "bonds_to_the_slab_Å": {"C–Ru": "2.37", "H–Ru": "1.75", "N–Al": "2.03", "N–Ru": "2.44 to 2.45"}, "to_the_nearest_other_copy_Å": "2.77", "mean_bader_charge_e": -0.73, "work_function_eV": 2.75, "largest_move_of_a_slab_atom_Å": 0.12, "structure_Å": "C 8.41 3.09 2.00; N 7.03 3.38 1.72; C 6.36 3.26 3.02; C 4.95 5.54 2.00; N 3.58 5.83 1.72; C 2.90 5.70 3.02; C 1.49 7.98 2.00; N 0.12 8.27 1.72; C -0.55 8.15 3.02; C 11.86 0.65 2.00; N 10.49 0.94 1.72; C 9.81 0.82 3.02; C 8.08 5.70 3.01; N 8.76 5.83 1.71; C 10.13 5.54 2.00; C 4.63 8.15 3.01; N 5.31 8.27 1.71; C 6.68 7.98 2.00; C 4.63 0.82 3.01; N 5.31 0.94 1.71; C 6.68 0.65 2.00; C 1.17 3.26 3.01; N 1.85 3.39 1.71; C 3.22 3.09 2.00"}}], "denser_layers": "The search stopped once further copies bound over 3.5 eV more weakly than a lone one on PET-MAD. Beyond 6 in the cell further copies bind over 3.5 eV more weakly than a lone one in rev-vdW-DF2, so those rows are forced packings. A real layer may saturate well before that, or take up more by rebuilding the face further.", "lower_structures": ["In rev-vdW-DF2, with 8 in the cell, a start in which a copy broke up ended 6.69 eV a cell lower, so that layer is at best metastable."], "whether_the_methods_agree_on_further_copies": {"margin_eV": 0.05, "on_each_member's_sign": {"agree": 6, "disagree": 0}, "on_each_pair's_order": {"agree": 9, "disagree": 0, "too_close_to_tell": 6}}, "doubts": ["Some of these results are doubtful; see the notes after them."], "notes_on_the_results": {"doubts": ["With 7 in the cell, atoms of the slab move by up to 0.8 Å, which the listed structures don't show. So those energies include a lifting of atoms or a rebuilding of the face, which wasn't searched for itself. They can lie several eV a cell above the lowest, so no further copy's energy is listed between such a row and the next."]}, "run_times": ["a search for a fragment's layers with the learned potential PET-MAD (136 atoms): 2,239 s on 16 vCPUs (Intel Xeon).", "anneals by molecular dynamics, and relaxations with a learned potential, and not DFT, 8 runs (73 to 136 atoms): 79 to 168 s each on one shared H100.", "relaxations with a learned potential, and not DFT, 8 runs (73 to 136 atoms): 1 to 3 s each on one shared H100.", "rev-vdW-DF2 relaxation of a slab in our DFT code, 32 runs (64 to 136 atoms): 22 to 591 s each on 16 vCPUs (AMD EPYC, Intel Xeon).", "rev-vdW-DF2 single point on a slab in our DFT code, with a search for lower electronic states, 10 runs (64 to 136 atoms): 15 to 615 s each on 16 vCPUs (AMD EPYC, Intel Xeon).", "r²SCAN+rVV10 single point on a slab in our DFT code, with a search for lower electronic states, 9 runs (64 to 136 atoms): 88 to 236 s each on 16 vCPUs (AMD EPYC, Intel Xeon).", "optB88-vdW single point on a slab in our DFT code, with a search for lower electronic states, 9 runs (64 to 136 atoms): 29 to 85 s each on 16 vCPUs (AMD EPYC, Intel Xeon).", "RPBE single point on a slab in our DFT code, with a search for lower electronic states, 9 runs (64 to 136 atoms): 24 to 144 s each on 16 vCPUs (AMD EPYC, Intel Xeon)."]}